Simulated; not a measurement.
{"property": "capture of carriers at a defect's level", "host": "orthorhombic Si₂N₂O", "formula": "Si2N2O", "space_group": "Cmc2_1", "defect": "a vacancy of N", "symbol": "v_N", "level": "(+1/0)", "series": ["Capture at the levels of v_N in orthorhombic Si₂N₂O", "Capture at the (+1/0) level of v_N in orthorhombic Si₂N₂O, alone and with a neighbouring defect", "Capture at the (+1/0) level of defects on a site of N in orthorhombic Si₂N₂O", "Capture at the (+1/0) level of a vacancy on an anion's site, in several hosts"], "method": "Every value is calculated by DFT, and not measured, in our plane-wave PAW DFT code. Each is under its method's name: the screened hybrid HSE06; DD-r²SCAN, which is r²SCAN with a share of 1/ε∞ = 0.311 of unscreened exact exchange; the middle-range hybrid HISS; or plain r²SCAN, whose gap is too narrow. The cell has 160 sites, on r²SCAN's lattice, with one mean-value k-point and smooth cutoffs centred on 510 eV (HSE06 and HISS) and 540 eV (DD-r²SCAN and r²SCAN). Each charge's start came from a search of many sites, shapes and spins in r²SCAN and HSE06, on an earlier build. HSE06 relaxed those starts. To find two states that a downhill path joins, one charge's structure is then given the other charge and relaxed. Each method relaxed both states at those spins, and followed each along the line through the minima, with closed shells kept unpolarised. Lower electronic states were searched for at both minima's structures, and not at the other points. The points take a looser SCF tolerance than the default, which moved a test's energy by under 0.2 meV. Where the carrier leaves its orbital on the defect, the difference of the two curves is extended as a straight line. Levels have Kumagai and Oba's correction (Phys. Rev. B 89, 195205), and count from that method's own band edges. The ions beyond the cell are added, as a second vibration that a point charge displaces, to the relaxation energies, Huang–Rhys factors, light, barriers and cross-sections. Cross-sections follow Alkauskas, Yan and Van de Walle (Phys. Rev. B 90, 075202), on each method's anharmonic curves. All take HSE06's electron–phonon coupling with the bands within 26 meV of the edge, uncorrected for the cell's charge, and a point charge's Sommerfeld factor at HSE06's harmonic mean mass. That analysis is by our own code. There is no spin–orbit coupling, dispersion term, vibrational entropy or narrowing of the gap by vibrations.", "lab_check": {"result": "This kind missed most of the marks that were set before it was compared with measurements. Only its levels passed. The figures are HSE06's, mostly for Si, Ge and GaN, and no gate oxide or silicon nitride was checked.", "levels": "Passed in HSE06 and DD-r²SCAN, and missed in the other two. 55 of 57 were found, and missed by 0.13 eV on average (10% of the gap), and by up to 0.67. DD-r²SCAN's missed by 0.13, HISS's by 0.18 and r²SCAN's by 0.28. Differences within a host missed by 0.14 eV, which is 90% of their mean size, though those over 0.2 eV had the right sign in 93% of pairs. The only three in oxides (Ga₂O₃ and ZnO) were all about 0.4 eV too shallow (34 to 71% of their depth). HSE06's gaps of GaN and AlN are 8% too narrow, and the other hybrids' 5 to 16% too wide. Oxides' gaps may be further off.", "relaxation_energies": "Missed. 20 were too large by 0.17 eV on average (53% of the measured mean), as an offset and not a factor, and the other hybrids' were larger still. In GaN about 0.07 eV of that comes from how the measured ones are defined. Changes within a host were good to 28%, and those over 0.1 eV had the right sign in 96% of pairs. Ten phonon energies were 37% too low, largely as they leave out the ions beyond the cell.", "light": "Missed. All 16 energies were too low, by 0.45 eV on average (17%; DD-r²SCAN's missed by 12% and HISS's by 11%) and by up to 1.3 in ZnO, though changes over 0.2 eV within a host all had the right sign. Ten widths in GaN were within 11% on average, but their order was unreliable.", "cross_sections": "Missed badly. 30 of 44 got a value. The 16 that release under three times their relaxation energy were off by a median factor of 10, and by up to 10⁵. The other 14 were off by a median factor of about 6,000, and by up to 10¹⁰ or more, nearly all too low, as were all 7 at attractive centres.", "barriers": "Missed. The cross-sections' own had a value for only 11, which missed by 0.02 eV on average, or as much as their size. Of the 16 classical barriers on the curves, 8 were under 0.1 eV, and the rest were 0.12 to 2.3 eV. So a high barrier or a small cross-section here doesn't show that the real capture is slow."}, "known_error": "A random sample, of 69 levels of 25 defects, was repeated in HSE06 in a cell about twice as large, at one k-point. In gaps over 2 eV the levels moved by 0.3% of the gap on average, the relaxation energies by 1.5% of their mean and the barriers by 5% of theirs. In narrower gaps those were 1.3%, 7% and 27%, the last mostly in a few cases. Cross-sections typically moved under twofold, but at worst by over 10⁵ (in Ge). By the later, fuller set of those repeats, about one in nine distances between the minima, and one in seven Huang–Rhys factors, moved by 10% or more. Searching 26 crossings in all coordinates changed their barriers by about 20% of their mean, and lowered 5 by over 0.1 eV. In a small cell, VASP's HSE06 repeated 172 sums of the two relaxation energies to 0.3% of their mean in the wider gaps, and to 0.5% in the narrower. In one more it ended in another electronic state, and was 55% higher. A barrier that rests on an extended curve is rough. Searching 61 defects again, with three times the random moves, found a lower state at 7 of their 183 stable charges (4%).", "definitions": "Q is the mass-weighted distance along the straight line from the higher charge's minimum (x = 0) to the lower's (x = 1). A charge's relaxation energy is its energy at the other's structure above its own minimum. Its phonon energy is from the cell's curvature along Q about that minimum, and its Huang–Rhys factor counts the phonons in its relaxation. A barrier on the curves is the least classical energy at which the two states meet, with the carrier at its band's edge. Tunnelling or a crossing off the line can make a real activation energy far lower, and a repulsive centre's field adds to it. Marcus's is (released − λ)²/4λ, for the mean relaxation energy λ, where the two are within twofold. A capture is inverted if it releases more than the final charge's relaxation energy. Light's energies are vertical ones, between the level and that band's edge. They're given where they lie in the gap and both charges keep the carrier on the defect, and don't show that it glows. A width is at half height, for a Gaussian. It takes one vibration along the line for all those in the cell, and so is narrower than they would give wherever soft and stiff ones both take part. A cross-section is for direct capture by many phonons alone, into one final structure, and is the coefficient over √(3kT/m), with the density-of-states mass. It leaves out capture through excited or hydrogen-like states, other vibrations, Auger capture and light, so a real one can be far larger. The carrier is taken to be in its band, though many oxides trap holes by themselves. A host's atom between the sites, with an empty site beside it, has sometimes just swung aside by about 1 Å, with its bonds whole. A small v is a vacancy.", "notes_with_values_in_HSE06_unless_they_name_another_method": ["Some of these results are doubtful; see the notes after them."], "band_gap_eV": {"HSE06": 6.6, "DD-r²SCAN": 8.05, "HISS": 7.43, "r²SCAN": 5.63}, "level_above_valence_band_eV": {"HSE06": 2.99, "DD-r²SCAN": 3.82, "HISS": 3.51, "r²SCAN": 2.33}, "distance_between_the_minima_u½Å": {"HSE06": 3.15, "DD-r²SCAN": 3.12, "HISS": 3.14, "r²SCAN": 3.16}, "longest_move_of_an_atom_Å": {"HSE06": 0.39, "DD-r²SCAN": 0.38, "HISS": 0.38, "r²SCAN": 0.39}, "part_of_each_relaxation_energy_from_ions_beyond_the_cell_eV": 0.24, "states": [{"charge": 1, "net_spin_μB": 0, "structure_in_HSE06": "A 3-fold site of N is empty.", "relaxation_energy_eV": {"HSE06": 1.33, "DD-r²SCAN": 1.38, "HISS": 1.41, "r²SCAN": 1.27}, "phonon_energy_meV": {"HSE06": 30, "DD-r²SCAN": 31, "HISS": 31, "r²SCAN": 29}, "Huang_Rhys_factor": {"HSE06": 38.0, "DD-r²SCAN": 39.0, "HISS": 39.0, "r²SCAN": 37.0}}, {"charge": 0, "net_spin_μB": 1, "structure_in_HSE06": "A 3-fold site of N is empty.", "relaxation_energy_eV": {"HSE06": 1.48, "DD-r²SCAN": 1.51, "HISS": 1.55, "r²SCAN": 1.44}, "phonon_energy_meV": {"HSE06": 35, "DD-r²SCAN": 35, "HISS": 36, "r²SCAN": 34}, "Huang_Rhys_factor": {"HSE06": 38.0, "DD-r²SCAN": 38.0, "HISS": 39.0, "r²SCAN": 37.0}}], "electron_capture": {"reaction": "v_N(+1) + e⁻ → v_N(0)", "centre": "attractive", "energy_released_eV": {"HSE06": 3.61, "DD-r²SCAN": 4.23, "HISS": 3.92, "r²SCAN": 3.3}, "barrier_rests_on_an_extended_curve_in": "HSE06, DD-r²SCAN, HISS and r²SCAN", "Marcus's_barrier_eV": {"HSE06": 0.86, "DD-r²SCAN": 1.34, "HISS": 1.01, "r²SCAN": 0.7}, "emitted_light_eV": {"HSE06": 2.13, "DD-r²SCAN": 2.72, "HISS": 2.37, "r²SCAN": 1.86}, "its_width_at_0_K_eV": {"HSE06": 0.6, "DD-r²SCAN": 0.58, "HISS": 0.61, "r²SCAN": 0.59}, "absorbed_light_that_frees_the_carrier_eV": {"HSE06": 4.94, "DD-r²SCAN": 5.62, "HISS": 5.33, "r²SCAN": 4.56}, "doubts_on_the_cross_section": "With the coupling at v_N(+1) instead, HSE06 gives 4.6e-23 cm². An attractive centre often captures much faster through its hydrogen-like states.", "direct_multiphonon_cross_section_at_300_K_cm²": {"HSE06": 7.5e-22, "DD-r²SCAN": "under 1e-24", "HISS": 2.5e-23, "r²SCAN": 1.5e-20}, "in_HSE06": {"coupling_eV_per_u½Å": 0.006, "coupling_taken_at": "v_N(0)", "Sommerfeld_factor_at_300_K": 18.0, "coefficient_at_300_K_cm³_per_s": 1.3e-14, "cross_section_cm²": {"150 K": 1.1e-22, "450 K": 6.4e-21}, "its_activation_energy_near_300_K_eV": 0.12}}, "hole_capture": {"reaction": "v_N(0) + h⁺ → v_N(+1)", "centre": "neutral", "energy_released_eV": {"HSE06": 2.99, "DD-r²SCAN": 3.82, "HISS": 3.51, "r²SCAN": 2.33}, "Marcus's_barrier_eV": {"HSE06": 0.45, "DD-r²SCAN": 0.97, "HISS": 0.7, "r²SCAN": 0.18}, "emitted_light_eV": {"HSE06": 1.66, "DD-r²SCAN": 2.43, "HISS": 2.1, "r²SCAN": 1.06}, "its_width_at_0_K_eV": {"HSE06": 0.58, "DD-r²SCAN": 0.6, "HISS": 0.6, "r²SCAN": 0.57}, "absorbed_light_that_frees_the_carrier_eV": {"HSE06": 4.47, "DD-r²SCAN": 5.33, "HISS": 5.06, "r²SCAN": 3.77}, "doubts_on_the_cross_section": "With the coupling at v_N(0) instead, HSE06 gives 2.5e-22 cm².", "direct_multiphonon_cross_section_at_300_K_cm²": {"HSE06": 3.6e-21, "DD-r²SCAN": "under 1e-24", "HISS": 1.5e-23, "r²SCAN": 2.1e-18}, "in_HSE06": {"coupling_eV_per_u½Å": 0.0045, "coupling_taken_at": "v_N(+1)", "Sommerfeld_factor_at_300_K": 1.0, "coefficient_at_300_K_cm³_per_s": 2.7e-14, "cross_section_cm²": {"150 K": 1.3e-21, "450 K": 1.2e-20}, "its_activation_energy_near_300_K_eV": 0.06}}, "agreement_between_methods": {"the_level_lies": {"in the gap's lower half": "HSE06, DD-r²SCAN, HISS and r²SCAN"}, "the_lower_barrier_on_the_curves_is": {"neither, within 0.05 eV or both too high": "HSE06", "the electron's": "DD-r²SCAN and HISS", "the hole's": "r²SCAN"}, "the_electron's_capture_is": {"inverted": "HSE06, DD-r²SCAN, HISS and r²SCAN"}, "the_hole's_capture_is": {"inverted": "HSE06, DD-r²SCAN, HISS and r²SCAN"}, "range_of_λ_among_the_hybrids_as_percent_of_its_mean": 5}, "atoms_in_HSE06": {"orbital_that_takes_the_carrier": "By Löwdin's projections at x = 0.5 and one k-point, which can make like atoms differ, it has 36% on Si3 (mostly p), 21% on Si2 (mostly p), 8% on Si1 (mostly p), 6% on N3 (mostly p) and 6% on O1 (mostly p), and 1% on the half of the atoms that is furthest from the defect.", "bonds_and_near_distances_that_change_most_Å_from_+1_to_0": ["Si1–Si2 2.900 → 2.568", "Si3–Si2 3.058 → 3.218", "Si3–Si1 2.913 → 2.770", "N5–Si1 1.712 → 1.773", "N2–Si1 1.716 → 1.775", "Si3–N1 1.697 → 1.742", "Si2–N4 1.706 → 1.749", "O2–Si1 1.607 → 1.646", "Si4–N3 1.747 → 1.714"], "shortest_distances_between_a_vacancy's_neighbours_Å": ["Si–Si 2.90 → 2.57 (2.96 in the perfect crystal)", "Si–Si 2.91 → 2.77 (2.94 in the perfect crystal)", "Si–Si 3.06 → 3.22 (3.04 in the perfect crystal)"], "columns": "atom | place at x = 0, in Å from the defect's middle | move to x = 1, in Å | moments at x = 0 and 1, in μB | Bader charges likewise", "nearest_atoms": ["Si1 | 0.33 0.14 1.63 | -0.09 0.03 -0.22 | 0.00 0.14 | 2.55 2.40", "Si2 | -0.93 1.24 -0.74 | 0.03 0.04 0.14 | 0.00 0.16 | 2.67 2.44", "Si3 | 0.35 -1.53 -0.75 | 0.12 -0.09 0.07 | 0.00 0.34 | 2.76 2.43", "N1 | -0.03 -1.33 -2.39 | 0.04 -0.04 0.05 | 0.00 0.03 | -2.38 -2.38", "N2 | -0.03 -1.35 2.40 | -0.06 0.05 -0.05 | 0.00 0.02 | -2.38 -2.38", "N3 | -0.51 2.71 0.02 | -0.10 0.15 0.01 | 0.00 0.05 | -2.37 -2.38", "N4 | -0.52 1.38 -2.39 | 0.03 0.01 0.09 | 0.00 0.00 | -2.38 -2.37", "N5 | -0.57 1.37 2.41 | 0.01 0.04 -0.01 | 0.00 0.03 | -2.38 -2.37", "Si4 | 0.40 3.99 -0.75 | -0.03 0.05 0.02 | 0.00 0.01 | 3.24 3.24"]}, "curves_in_HSE06": {"columns": "x | Q in u½Å | the cell's energy in eV above its own minimum, of v_N(+1) | of v_N(0). Brackets mark a point that the curve leaves out, as one charge's electrons are changing their state there or before it, and a dash one that wasn't obtained.", "points": ["-1.63 | -5.15 | 2.585 | –", "-1.18 | -3.72 | 1.389 | –", "-0.76 | -2.40 | 0.592 | –", "-0.36 | -1.14 | 0.136 | (1.515)", "0.00 | 0.00 | 0.000 | 1.241", "0.25 | 0.79 | 0.066 | 0.724", "0.50 | 1.58 | 0.267 | 0.332", "0.75 | 2.36 | 0.607 | 0.086", "1.00 | 3.15 | 1.087 | 0.000", "1.32 | 4.17 | 1.918 | 0.152", "1.63 | 5.15 | 2.965 | 0.613", "1.95 | 6.13 | 4.253 | 1.414", "2.26 | 7.14 | 5.824 | 2.616"]}, "host_crystal": {"primitive_cell_Å": ["0.0000 0.0000 4.8559", "4.4423 2.7505 0.0000", "-4.4423 2.7505 0.0000"], "supercell_matrix": [[-2, 2, 1], [-2, -2, -1], [0, -2, 1]], "nearest_image_Å": 13.5, "means_over_directions_in_r²SCAN": {"optical_permittivity": 3.21, "static_permittivity": 5.98, "mean_longitudinal_optical_phonon_meV": 130}, "masses_of_one_band_and_valley_in_HSE06": {"electron": {"density_of_states": 0.46, "harmonic_mean": 0.46}, "hole": {"density_of_states": 2.3, "harmonic_mean": 2.3}}}, "notes_on_the_results": {"notes_with_values_in_HSE06_unless_they_name_another_method": ["The search for starts, in HSE06 or r²SCAN, met a state well under its own lowest v_N(0), at this charge or another, in which the host had rearranged further or another defect had formed. That state wasn't taken as a start."]}, "run_times": ["HSE06 relaxation and search for lower electronic states in our DFT code, 3 runs (159 atoms): 16 to 20 s each on one H100.", "HSE06 in our DFT code: both charges' relaxations, the points of both curves, and the searches for lower electronic states (159 atoms): 124 s on one H100.", "HSE06 relaxation of the perfect supercell, and band edges in the primitive cell, in our DFT code (160 atoms): 15 s on one H200.", "HSE06 electron–phonon couplings with the band edges in our DFT code (159 atoms): 113 s on one H100.", "DD-r²SCAN in our DFT code: both charges' relaxations, the points of both curves, and the searches for lower electronic states (159 atoms): 235 s on one H100.", "DD-r²SCAN relaxation of the perfect supercell, and band edges in the primitive cell, in our DFT code (160 atoms): 26 s on one H200.", "HISS in our DFT code: both charges' relaxations, the points of both curves, and the searches for lower electronic states (159 atoms): 169 s on one H100.", "HISS relaxation of the perfect supercell, and band edges in the primitive cell, in our DFT code (160 atoms): 36 s on one H200.", "r²SCAN in our DFT code: both charges' relaxations, the points of both curves, and the searches for lower electronic states (159 atoms): 644 s on 32 vCPUs (AMD EPYC 9755).", "r²SCAN relaxation of the perfect supercell, and band edges in the primitive cell, in our DFT code (160 atoms): 18 s on 32 vCPUs (AMD EPYC)."]}